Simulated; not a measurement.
{"formula": "Ba4Mn3CmO12", "space_group": "C2/m", "property": "Bader charges", "method": {"name": "r²SCAN+U (U = 1.7 eV on Mn), with Bader's analysis of the density", "program": "our DFT code", "known_error": "In our tests on over 100 crystals, our DFT code's and VASP's mean charges of an element differed by 0.01 e in the median, and by about 0.3 e at most, in perchlorates, where our DFT code's match a calculation with all the electrons."}, "notes": ["Sites are numbered by element in the order of the structure's list, and are given only where an element's atoms differ by 0.05 e or more.", "A Bader charge is not an oxidation state: in a salt it's usually smaller, and in an alloy it also counts how the atoms share the space.", "Our own script averages the atoms' charges, and gives any maximum of the density on a bond between two like atoms of a non-metal or metalloid to those atoms.", "The values leave out spin–orbit coupling.", "The remaining notes are on the crystal's structure and ground state.", "Nearly all the compounds of Cm from which the hull is built are copies of like elements' compounds, so a missing competing phase is likelier than usual.", "In our tests on oxides, the gap in r²SCAN with a U missed measured ones by 0.5 eV on average, and was about as often too wide as too narrow.", "r²SCAN+U can choose the wrong magnetic order, or give one to a crystal that really has none."], "caution": "The crystal's structure or ground state is in some doubt; see the notes after the results.", "values": {"mean_charges_e": {"Ba": 1.61, "Mn": 1.95, "Cm": 2.27, "O": -1.22}, "charges_of_unlike_sites_e": {"O1": -1.19, "O2": -1.2, "O3": -1.24, "O4": -1.21}, "mean_basin_volumes_Å3": {"Ba": 22.5, "Mn": 6.6, "Cm": 14.6, "O": 12.9}}, "structure": {"cell": {"a": 10.034, "b": 5.837, "c": 10.109, "beta": 109.38}, "sites": [["Ba", "4i", 0.2125, 0, 0.6523], ["Ba", "4i", 0.3725, 0, 0.107], ["Mn", "2a", 0, 0, 0], ["Mn", "4i", 0.0938, 0, 0.262], ["Cm", "2d", 0, 0.5, 0.5], ["O", "4i", 0.0976, 0, 0.867], ["O", "4i", 0.2928, 0, 0.3547], ["O", "8j", 0.0595, 0.2315, 0.3727], ["O", "8j", 0.1179, 0.2191, 0.1232]], "relaxed_in": "r²SCAN+U (U = 1.7 eV on Mn)", "starting_structure": "a guess, made by putting other elements into another crystal's structure, with its cell estimated from like compounds, by learned potentials and a fit to DFT's volumes"}, "ground_state": {"method": "r²SCAN+U", "program": "our DFT code", "energy_above_hull_meV_per_atom": 0, "magnetic_order": "antiferromagnetic", "kind_of_order_is_decided_in_this_method": false}, "notes_on_the_results": {"notes": ["The remaining notes are on the crystal's structure and ground state.", "The crystal's relaxation began in space group R-3m with 20 atoms in the primitive cell, and didn't keep that symmetry.", "The magnetic order is undecided, since the order that was lowest in rougher runs has no final run on this structure.", "The pattern of the opposed spins is in doubt, since the order that was lowest in rougher runs seems to lack a change of structure by which the ground state gained.", "The ground state's band edges weren't searched for again with spin–orbit coupling, so its gap with that may be too wide."]}, "run_times": {"this_property": ["Our DFT code, r²SCAN+U single point with Bader charges (40 atoms, 196 k-points, spin-polarised): 7.1 min on 16 vCPUs (Intel Xeon)."]}}